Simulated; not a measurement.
{"formula": "RhAs2", "space_group": "P2_1/c", "property": "lattice thermal conductivity", "of": {"temperature_K": 300}, "method": {"name": "the phonons' Boltzmann equation with three-phonon, four-phonon and isotope scattering, and wave-like tunnelling between branches, on forces from r²SCAN", "program": "Our DFT code, phono3py 4.13 and FourPhonon 1.3, with our own scripts for the force constants", "known_error": "In our test of r²SCAN near 300 K on 44 crystals that are bonded in three dimensions, it lay typically 13% above single crystals' measured values and 50% above polycrystals', and one in ten was off by a factor of 2."}, "notes": ["The conductivity is a mean over directions, for the perfect lattice as it is at 0 K, whether or not that survives to this temperature.", "The force constants were fitted to the forces in 118 randomly displaced supercells, with Born charges found by perturbation theory in our DFT code with r²SCAN.", "The strongest bonds set the cubic forces' share, which says little of a loosely held atom.", "The carriers' medians are weighted by the heat that each mode carries, and that of the free path needn't be the product of the other two. These medians follow whichever modes still carry the heat, so more scattering can raise them.", "Branches are counted from the lowest at each wavevector.", "The phonons' mesh has 729 wavevectors, and a listed mode's share of the heat is that of all its equivalent wavevectors together. The modes nearest Γ also stand for the longer waves that the mesh misses, so their shares, and those of the lowest frequencies, depend on the mesh.", "The grains' walls are taken to scatter every phonon. The values by axis within one grain have the bulk crystal's tunnelling.", "An element's sites are numbered in the order in which the structure lists them.", "Wavevectors q are in the reciprocal axes of the conventional cell."], "caution": "The crystal's structure or ground state is in some doubt; see the notes after the results.", "structure": {"cell": {"a": 6.092, "b": 6.106, "c": 6.178, "beta": 114.17}, "sites": [["Rh", "4e", 0.2278, 0.0009, 0.2114], ["As", "4e", 0.1614, 0.1291, 0.8182], ["As", "4e", 0.3434, 0.6274, 0.1311]], "relaxed_in": "r²SCAN", "starting_structure": "a calculated one from the Materials Project"}, "values": {"conductivity_W_per_m_K": 29, "conductivity_by_axis_W_per_m_K": {"a": 27, "b": 31, "c": 30}, "principal_conductivities_W_per_m_K": [25, 30, 31], "isotopically_pure_conductivity_W_per_m_K": 29, "conductivity_in_100_nm_grains_W_per_m_K": 15, "conductivity_by_axis_within_one_100_nm_grain_W_per_m_K": {"a": 14, "b": 16, "c": 15}, "frequency_below_which_heat_is_carried_in_100_nm_grains_cm-1": {"50%": 111, "90%": 198}, "percent_of_heat_by_the_lowest_three_branches_in_100_nm_grains": 48, "lattice_thermal_diffusivity_mm2_per_s": 13, "isochoric_heat_capacity_MJ_per_m3_K": 2.18, "heat_carriers": {"median_free_path_nm": 81, "median_speed_km_per_s": 2.8, "median_lifetime_ps": 27, "percent_of_heat_capacity_that_carries_half_the_heat": 2.6}, "frequency_below_which_heat_is_carried_cm-1": {"50%": 85, "90%": 177}, "percent_of_heat_by_frequency_cm-1": {"0 to 25": 6, "25 to 50": 19, "50 to 75": 18, "75 to 100": 18, "100 to 125": 12, "125 to 150": 10, "150 to 175": 7, "175 to 200": 5, "200 to 225": 3, "over 225": 2}, "percent_of_heat_by_branch": {"1": 27, "2": 19, "3": 20, "4": 4, "5": 5, "6": 3, "7 to 36": 23}, "modes_that_carry_the_most_heat": [{"branch": 3, "at": "q = (1/9, 0, −1/9)", "equivalent_wavevectors": 2, "frequency_cm-1": 41, "speed_km_per_s": 5.6, "lifetime_ps": 130, "percent_of_heat": 1.5}, {"branch": 1, "at": "q = (1/9, 0, 0)", "equivalent_wavevectors": 2, "frequency_cm-1": 18, "speed_km_per_s": 2.7, "lifetime_ps": 540, "percent_of_heat": 1.4}, {"branch": 3, "at": "q = (0, 0, 1/9)", "equivalent_wavevectors": 2, "frequency_cm-1": 39, "speed_km_per_s": 5.9, "lifetime_ps": 110, "percent_of_heat": 1.4}, {"branch": 1, "at": "q = (0, 0, 1/9)", "equivalent_wavevectors": 2, "frequency_cm-1": 19, "speed_km_per_s": 3.3, "lifetime_ps": 330, "percent_of_heat": 1.2}, {"branch": 1, "at": "q = (0, 1/9, 0)", "equivalent_wavevectors": 2, "frequency_cm-1": 17, "speed_km_per_s": 2.9, "lifetime_ps": 420, "percent_of_heat": 1.2}, {"branch": 3, "at": "q = (0, 1/9, 1/9)", "equivalent_wavevectors": 4, "frequency_cm-1": 52, "speed_km_per_s": 5.8, "lifetime_ps": 59, "percent_of_heat": 1.2}, {"branch": 3, "at": "q = (0, 1/9, 0)", "equivalent_wavevectors": 2, "frequency_cm-1": 39, "speed_km_per_s": 6.3, "lifetime_ps": 87, "percent_of_heat": 1.2}, {"branch": 3, "at": "q = (1/9, 0, 0)", "equivalent_wavevectors": 2, "frequency_cm-1": 39, "speed_km_per_s": 5.7, "lifetime_ps": 100, "percent_of_heat": 1.2}], "heat_capacity_weighted_anharmonic_linewidth_percent_of_frequency": 0.22, "cubic_forces_at_classical_thermal_displacements_percent_of_harmonic": 13, "four_phonon_percent_of_heat_carrying_phonons_scattering": 5, "tunnelling_percent_of_conductivity": 0}, "ground_state": {"method": "r²SCAN", "program": "our DFT code", "energy_above_hull_meV_per_atom": 0, "magnetic_order": "none"}, "notes_on_the_results": {"notes": ["The direction of the lowest principal value lies 17° from the normal to b and c.", "The conductivity would be 7% higher without four-phonon scattering, and 2% lower in the relaxation-time approximation.", "Our own correction for the longest sound waves, which phono3py's mesh samples poorly, gives 9% of the conductivity.", "By the fitted force constants, the lowest optical mode at Γ is 102 cm⁻¹, with 74% of its kinetic energy on As (40% on As1 and 33% on As2) and 26% on Rh; and the lowest mode of the waves that double the cell, at q = (1/2, 0, 0), is 64 cm⁻¹, moving the atoms mostly along c, with 63% of its kinetic energy on As (35% on As1 and 28% on As2) and 37% on Rh.", "A separate calculation of its harmonic spectrum, by frozen waves, found no imaginary mode at its own wavevectors.", "The remaining notes are on the crystal's structure and ground state.", "An estimate puts this formula's other structure higher. It rests on a stored DFT result in ABINIT's r²SCAN, shifted by a fit to the scale of our DFT code's r²SCAN. Only the shift depends on a structure that a learned potential relaxed.", "In r²SCAN, a gap as narrow as this crystal's is often half the real one, or less."]}, "run_times": {"this_property": ["Drawing of randomly displaced supercells: 2 s on 4 vCPUs (AMD EPYC).", "Our DFT code, r²SCAN single point, 88 runs: from 14 s (48 atoms, 2×2×2 k-mesh) to 47 s (36 atoms, 3×3×3 k-mesh) on 16 vCPUs (AMD EPYC), summing to 34 min.", "Our DFT code, r²SCAN single point, 34 runs: from 35 s to 67 s (both of those: 36 atoms, 12 k-points) on 4 vCPUs (AMD EPYC), summing to 29 min.", "Our DFT code, r²SCAN DFPT permittivity and Born charges with their ground state (12 atoms, 180 k-points, further k-points of its own for the field's response): 3.2 min on 16 vCPUs (AMD EPYC).", "phono3py and FourPhonon, phonon Boltzmann transport with three-phonon scattering and randomly sampled four-phonon processes, after a fit of force constants to given forces (12 atoms, 729 three-phonon q-points): 5.8 min on 16 vCPUs (AMD EPYC).", "Together these used 14 vCPU-hours."]}}